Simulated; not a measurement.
{"formula": "K2PbVCl8", "space_group": "P2/m", "property": "magnetic ground state among collinear orders", "method": {"name": "r²SCAN+U+rVV10 (U = 1 eV on V)", "program": "dft", "known_error": "On oxides and halides with a U in our tests, it told rightly whether a magnet has a net moment or is an antiferromagnet in 158 of 184, missed measured ordered moments by 0.3 μB on average, and gave an order to 10 of 11 that really have none. Its competing phases and elements may have used any of our builds. Put on one zero, their energies agreed within 0.13 meV per atom in nine of ten, but about one magnetic run in fifty ended in another state."}, "notes": ["The moments are spins alone, and a site's is that within a sphere whose radius is about 0.4 of its atom's shortest bond.", "A label such as Cl2 counts that element's sites, in the structure's order.", "The values with spin–orbit coupling rest on a further run, with no atom moved and the spins started along c. All the others leave it out.", "In our tests on five chlorides and bromides, the gap in r²SCAN with a U was up to 1.5 eV too narrow.", "A U can give moments to a compound with one d electron that really has none, as it does the metal SrVO₃, and VO₂, whose ions really pair."], "caution": "Some of these results are doubtful; see the notes after them.", "values": {"magnetic_order": "antiferromagnetic", "kind_of_order_is_decided_in_this_method": false, "net_moment_μB_per_formula_unit": 0.0, "site_moments_μB": {"V": [0.98, -0.98], "Cl2": [0.04, -0.04]}, "with_spin_orbit": {"sizes_of_spin_moments_μB": {"V": 0.98}}, "without_it_on_the_same_k_points": {"sizes_of_spin_moments_μB": {"V": 0.98}}, "list_of_orders": [{"order": "the ground state's order (spins opposed in none of the V–V pairs at 5.92 Å, none at 7.18 Å and all at 8.30 Å)", "energy_meV_per_magnetic_atom": -0.7}, {"order": "spins opposed in none of the V–V pairs at 5.92 Å, all at 7.18 Å and all at 8.30 Å", "energy_meV_per_magnetic_atom": -0.4}, {"order": "spins opposed in all of the V–V pairs at 5.92 Å, none at 7.18 Å and all at 8.30 Å", "energy_meV_per_magnetic_atom": -0.3}, {"order": "parallel spins", "energy_meV_per_magnetic_atom": 0}]}, "structure": {"cell": {"a": 5.923, "b": 8.301, "c": 7.184, "beta": 88.05}, "sites": [["K", "2i", 0, 0.2634, 0], ["Pb", "1g", 0.5, 0, 0.5], ["V", "1h", 0.5, 0.5, 0.5], ["Cl", "2m", 0.2372, 0, 0.1896], ["Cl", "2n", 0.3142, 0.5, 0.2272], ["Cl", "4o", 0.2568, 0.2992, 0.6178]], "relaxed_in": "r²SCAN+U+rVV10 (U = 1 eV on V)", "starting_structure": "a calculated one from the Alexandria database"}, "ground_state": {"method": "r²SCAN+U+rVV10", "program": "dft", "energy_above_hull_meV_per_atom": 120}, "notes_on_the_results": {"notes": ["By their coarse meshes of k-points, the list's energies can be several meV off.", "The lowest orders that were compared lie within 1 meV per magnetic atom of each other, so in this method the crystal would order only below about 10 K, if at all, unless other pairs of spins couple more strongly.", "The magnetic order is undecided, since the lowest states are too close to rank with confidence. One of them has a net moment of 1.0 μB per formula unit, and the values are for another. Spins are parallel out to 7.18 Å, and opposed in all of the V–V pairs at 8.30 Å and in none at 9.15 Å. The spins form alternating (010) layers, 8.3 Å apart.", "This is the lowest state found from 13 collinear starts. The list's distances and energies, per V, are from rougher runs with fewer k-points, on the structure relaxed from parallel spins. With the full k-points, and relaxed only where that promised a gain, this state lies 0.7 meV per V below parallel spins. Relaxing this order promised next to no gain, so its structure is the one to which the parallel start relaxed. In the rougher runs, an opposed order at +0.6 meV per V has a gap in r²SCAN+U+rVV10 that is 0.15 eV wider than parallel spins'. The list leaves out further states, from 0.0 up.", "The electrons with a U may settle in several states, and this is the lowest that a search found in this cell."]}}